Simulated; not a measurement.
{"formula": "Pd2Si", "space_group": "P-62m", "property": "relaxed structure and ground state", "method": {"name": "optB88-vdW", "program": "VASP 6.6.1", "in_general": "The crystal is relaxed with density functional theory in VASP, a plane-wave PAW code, using optB88-vdW, a nonlocal van der Waals functional, with spin. DFT starts from a learned potential's guess (PET-MAD or PET-OMat) where that lies near the starting structure, and from the starting structure too where the guess goes far. A few collinear magnetic orders are tried wherever a moment survives, and the relaxation keeps the starting symmetry unless such an order lowers it. All this is at 0 K, for perfectly ordered crystals, without zero-point energy, spin–orbit coupling or a Hubbard U. VASP gives the energies, forces and stresses, and our own optimiser moves the atoms and the cell, with the stress corrected for the finite cutoff."}, "values": {"volume_Å3_per_atom": 14.51, "density_g_per_cm3": 9.19, "formation_energy_eV_per_atom": -0.612, "band_gap_eV": 0.0, "magnetic_order": "none"}, "structure": {"cell": {"a": 6.527, "c": 3.54}, "sites": [["Pd", "3f", 0.3935, 0, 0], ["Pd", "3g", 0.7343, 0, 0.5], ["Si", "1a", 0, 0, 0], ["Si", "2d", "1/3", "2/3", 0.5]], "relaxed_in": "optB88-vdW", "starting_structure": "a measured one from the Crystallography Open Database", "before_relaxation": {"space_group": "P-62m", "cell": {"a": 6.496, "c": 3.433}, "sites": [["Pd", "3f", 0.3938, 0, 0], ["Pd", "3g", 0.7364, 0, 0.5], ["Si", "1a", 0, 0, 0], ["Si", "2d", "1/3", "2/3", 0.5]]}}, "measured": ["Measured at an unlisted temperature: a = 6.496 Å and c = 3.433 Å (Acta Chemica Scandinavica 20, 2381, 1966; COD 9017376). The relaxed volume is 4.1% larger. In the measured cell, the relaxed fractional coordinates put every atom within 0.02 Å of its measured place."], "notes_on_the_results": {"notes": ["Relaxed Pd₂Si: space group P-62m, 9 atoms in the primitive cell, 14.51 Å³ per atom, 9.19 g/cm³", "Neighbours: Pd1 has 5 Si (1 at 2.57 and 4 at 2.68 Å) and 6 Pd (2 at 2.84 and 4 at 2.88 Å). Pd2 has 4 Si (2 at 2.43 and 2 at 2.48 Å) and 8 Pd (2 at 2.84, 4 at 2.88 and 2 at 3.00 Å) [distorted cuboctahedron]. Si1 has 9 Pd (6 at 2.48 and 3 at 2.57 Å) [tricapped trigonal prism]. Si2 has 9 Pd (3 at 2.43 and 6 at 2.68 Å). The shortest Si–Si distance is 3.54 Å.", "Formation energy: −0.612 eV per atom, from fcc Pd (space group Fm-3m, ferromagnetic in optB88-vdW, unlike the real metal) and Si (space group Fd-3m).", "Magnetism: no moments. No lower state came from starting with parallel spins.", "Band gap (optB88-vdW): none, so it is a metal. Its electrons could fill whole bands, but these overlap the next by at least 1.68 eV. The density of states at the Fermi level, averaged over about 0.1 eV, is 0.21 per eV per atom."]}, "run_times": {"this_calculation": ["VASP, optB88-vdW single point, 4 runs (9 atoms): from 72 s (225 k-points, light settings) to 86 s (225 k-points, spin-polarised, light settings) on 16 vCPUs (AMD EPYC), summing to 5.2 min.", "The learned potential PET-OMat, finite-difference Hessian to precondition DFT's relaxation, 2 runs (9 atoms): 11 to 12 s each on 4 vCPUs (AMD EPYC).", "VASP, optB88-vdW relaxation, 2 runs (9 atoms): 2.7 min (225 k-points, 3 steps) and 5.1 min (396 k-points, 4 steps) on 16 vCPUs.", "VASP, optB88-vdW single point with band energies (9 atoms, 396 k-points, bands at 98 k-points): 1.9 min on 16 vCPUs (Intel Xeon).", "Together these used 4.0 vCPU-hours."]}}